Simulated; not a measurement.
{"formula": "TaSe2", "space_group": "P-6m2", "property": "a calculation that gave no result", "of": {"calculation": "the phonons' Boltzmann equation", "settings": {"functional": "r2SCAN", "temperature": 300, "grain": 100}}, "method": {"name": "the phonons' Boltzmann equation, for the crystal as relaxed in r²SCAN+rVV10", "program": "dft"}, "notes": ["Those differ slightly, which adds to the error of any difference between the runs, and can by itself fail a check.", "The remaining notes are on the crystal's structure and ground state.", "The magnetic orders were compared without spin–orbit coupling, which is strong on Ta, and can change which is lowest."], "caution": "The crystal's structure or ground state is in some doubt; see the notes after the results.", "structure": {"cell": {"a": 3.455, "c": 25.866}, "sites": [["Ta", "1a", 0, 0, 0], ["Ta", "1d", "1/3", "2/3", 0.5], ["Ta", "2g", 0, 0, 0.2491], ["Se", "2g", 0, 0, 0.4356], ["Se", "2h", "1/3", "2/3", 0.0644], ["Se", "2i", "2/3", "1/3", 0.1849], ["Se", "2i", "2/3", "1/3", 0.3136]], "relaxed_in": "r²SCAN+rVV10", "starting_structure": "a calculated one from the Materials Project"}, "ground_state": {"method": "r²SCAN+rVV10", "program": "dft", "energy_above_hull_meV_per_atom": 0, "magnetic_order": "ferromagnetic", "kind_of_order_is_decided_in_this_method": false}, "notes_on_the_results": {"notes": ["The conductivity isn't settled, since in 36 of the 45 pairs of displaced supercells the electrons settled with other magnetic moments than the crystal's at rest. The supercells have other k-points and another smearing than the ground state, which can change a metal's moments too.", "The remaining notes are on the crystal's structure and ground state.", "The magnetic order is undecided, since the lowest states are too close to rank with confidence. DFT often gives a metal weak moments that the real one lacks, so this one's may not be real.", "Spin–orbit coupling takes the ground state's density of states at the Fermi level from 0.45 to 0.61 per eV per atom. So large a change may come from a sharp peak, and is then unreliable.", "Spin–orbit coupling takes the ground state's largest spin moment from 0.41 to 0.27 μB."]}, "run_times": {"this_calculation": ["Drawing of randomly displaced supercells: 1 s on 4 vCPUs (AMD EPYC).", "r²SCAN+rVV10 single point, 92 runs (spin-polarised): from 39 s (36 atoms, 16 k-points) to 17 min (60 atoms, 14 k-points) on 16 vCPUs, summing to 4.2 h.", "r²SCAN+rVV10 single point, with its SCF unconverged, 2 runs (60 atoms, 14 k-points, spin-polarised): 38 to 40 min each on 16 vCPUs (AMD EPYC).", "r²SCAN+rVV10 single point, 2 runs (60 atoms, 14 k-points, spin-polarised): 85 to 97 min each on 32 vCPUs (AMD EPYC).", "Together these used 185 vCPU-hours."]}}